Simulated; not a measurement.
{"formula": "KAuAt4O12", "space_group": "C2", "property": "relaxed structure and formation energy", "method": {"name": "r²SCAN", "program": "our DFT code", "known_error": "On oxides and halides in our tests, it missed measured formation enthalpies by 0.07 eV per atom and volumes by 1% on average."}, "notes": ["A learned potential took the relaxation's first steps, and DFT finished it. No distortion of lower symmetry was looked for, except any that an order of spins or orbitals brings, so the crystal may be unstable against one.", "The values with spin–orbit coupling rest on a further run, with no atom moved. All the others leave it out. In our tests on six compounds, our DFT code and VASP differed by 0.01 eV per atom on average in the coupling's effect on the formation energy.", "The hull is built from a list of measured and predicted phases of these elements, in the same method. Most of those were relaxed by a learned potential and then loosely by DFT, which in a few left the potential's cell as it was.", "A label such as At1 counts that element's sites, in the structure's order.", "Nearly all the compounds of At from which the hull is built are copies of like elements' compounds, so a missing competing phase is likelier than usual.", "Spin–orbit coupling, left out unless a result names it, is strong in At. In our r²SCAN tests it raised four astatides' formation energies by 0.2 eV per At atom, lowered KAtF₄'s by as much, and narrowed the astatides' gaps by up to 0.9 eV.", "Astatine has no stable isotope, so this crystal is radioactive.", "In our tests on compounds of Rh, Ir, Pd, Pt or Au with oxygen or a halogen, the gap in r²SCAN was typically 30 to 50% narrower than HSE06's, which may itself be too wide.", "With spin–orbit coupling a gap in r²SCAN is usually too narrow, so it needn't be nearer the real one than the gap without."], "structure": {"cell": {"a": 12.847, "b": 5.551, "c": 7.921, "beta": 106.91}, "sites": [["K", "2a", 0, 0, 0], ["Au", "2b", 0, 0.8369, 0.5], ["At", "4c", 0.1715, 0.527, 0.3194], ["At", "4c", 0.172, 0.5187, 0.8275], ["O", "4c", 0.0236, 0.4295, 0.2121], ["O", "4c", 0.103, 0.8416, 0.7406], ["O", "4c", 0.1275, 0.8473, 0.4058], ["O", "4c", 0.1581, 0.3833, 0.5886], ["O", "4c", 0.1866, 0.7078, 0.1029], ["O", "4c", 0.1931, 0.2015, 0.1403]], "relaxed_in": "r²SCAN", "before_relaxation": {"source": "a guess, made by putting other elements into another crystal's structure, with its cell estimated from like compounds, by learned potentials and a fit to DFT's volumes", "space_group": "P1", "cell": {"a": 5.659, "b": 7.057, "c": 7.822, "alpha": 105.7, "beta": 91.5, "gamma": 113.08}, "sites": [["K", "1a", 0, 0, 0], ["Au", "1a", 0.1589, 0.9989, 0.5023], ["At", "1a", 0.2932, 0.6515, 0.1737], ["At", "1a", 0.2929, 0.6551, 0.6808], ["At", "1a", 0.6364, 0.3391, 0.3309], ["At", "1a", 0.6395, 0.3429, 0.8378], ["O", "1a", 0.0199, 0.749, 0.5966], ["O", "1a", 0.0497, 0.7976, 0.2567], ["O", "1a", 0.0994, 0.6244, 0.9012], ["O", "1a", 0.25, 0.2017, 0.7477], ["O", "1a", 0.2745, 0.2491, 0.4079], ["O", "1a", 0.453, 0.696, 0.4245], ["O", "1a", 0.471, 0.3763, 0.1074], ["O", "1a", 0.5415, 0.9501, 0.801], ["O", "1a", 0.5914, 0.0461, 0.2108], ["O", "1a", 0.6028, 0.6162, 0.8632], ["O", "1a", 0.756, 0.2994, 0.592], ["O", "1a", 0.9821, 0.3823, 0.146]]}}, "values": {"formation_energy_eV_per_atom": -0.506, "energy_above_hull_meV_per_atom": 0, "band_gap_eV": 2.51, "gap_is_direct": false, "least_direct_gap_eV": 2.68, "density_g_per_cm3": 7.79, "volume_Å3_per_atom": 15.01, "magnetic_order": "none", "formation_energy_with_spin_orbit_eV_per_atom": -0.392, "band_gap_with_spin_orbit_eV": 1.69, "least_direct_gap_with_spin_orbit_eV": 1.86, "dimensions_of_bonding": 3, "is_polar": true, "nearest_neighbours_Å": {"At–O": 1.92, "Au–O": 1.98, "K–O": 2.65}, "neighbours": {"K": "10 O (8 at 2.65 to 2.89 and 2 at 3.27 Å) [2 more O at 3.56 Å]", "Au": "4 O (2 at 1.98 and 2 at 1.99 Å) [AuO₄ square]", "At1": "5 O (3 at 1.92 to 2.04 and 2 at 2.33 to 2.36 Å)", "At2": "6 O (3 at 1.96 to 2.03 and 3 at 2.38 to 2.49 Å)", "O1 and O6": "2 At (1 at 1.92 to 1.96 and 1 at 2.36 to 2.49 Å) (At–O–At 125 to 146°) and 1 K at 2.65 to 2.88 Å", "O2": "1 Au at 1.98 Å, 1 At at 2.03 Å (Au–O–At 115°) and 1 K at 2.89 Å", "O3": "1 Au at 1.99 Å, 1 At at 2.04 Å (Au–O–At 116°) and 1 K at 3.27 Å", "O4": "2 At at 2.00 and 2.33 Å (137° apart)", "O5": "3 At (1 at 2.04, 1 at 2.38 and 1 at 2.45 Å) and 1 K at 2.81 Å"}, "lowest_mixture_of_other_formulas": [{"formula": "K2AuAt5O15", "space_group": "Cmc2_1", "share_of_atoms": 0.639, "formation_energy_eV_per_atom": -0.619, "structure_is_by_analogy": true}, {"formula": "At2O5", "space_group": "P2_1/c", "share_of_atoms": 0.292, "formation_energy_eV_per_atom": -0.33, "structure_is_by_analogy": true}, {"formula": "Au2O3", "space_group": "Fdd2", "share_of_atoms": 0.069, "formation_energy_eV_per_atom": -0.144, "structure_is_from": "the Materials Project"}], "energy_above_that_mixture_meV_per_atom": -5}, "notes_on_the_results": {"notes": ["The crystal's relaxation began in space group P1 with 18 atoms in the primitive cell, and ended within 0.03 Å of the higher symmetry of space group C2.", "Through its 4 O, Au shares corners with 4 At. Through its 5 O, At1 shares corners with 1 Au and 5 At (At–O–At 114 to 146°). Through its 6 O, At2 shares corners with 1 Au and 7 At (At–O–At 112 to 146°). That count leaves out K.", "The formation energy is relative to bcc K, fcc Au, solid At₂ (a calculated form, as the solid has never been made) and O₂ molecules.", "No other structure of this formula was found to lie lower.", "The relaxed crystal is itself among the listed phases, one built by analogy with a form of KAuI₄O₁₂.", "No moments survive from a start with parallel spins.", "The band gap is indirect, from the zone-boundary point k = (0, 0, 0.5) to a point near k = (0.92, 0.02, −0.18). The least direct gap lies at a point near k = (0.95, 0.02, −0.21). Here k is in the reciprocal axes of the conventional cell."]}, "run_times": {"relaxation_and_ground_state": ["The learned potential PET-MAD, first guess at the structure, which DFT may not use (18 atoms): 13 s on 4 vCPUs (AMD EPYC).", "Our DFT code, r²SCAN single point (18 atoms, 48 k-points, spin-polarised): 53 s on 16 vCPUs (Intel Xeon).", "Our DFT code, r²SCAN single point (18 atoms, 24 k-points): 32 s on 4 vCPUs (Intel Xeon).", "Our DFT code, r²SCAN relaxation, 3 runs (18 atoms): from 90 s (160 k-points, 2 steps) to 4.6 min (48 k-points, 18 steps) on 16 vCPUs (Intel Xeon), summing to 9.3 min.", "Our DFT code, r²SCAN single point with band energies, 3 runs (18 atoms, 48 k-points): from 20 s (bands at 52 k-points) to 42 s (bands at 143 k-points) on 16 vCPUs (Intel Xeon), summing to 91 s.", "Our DFT code, r²SCAN+SOC single point with band energies, 2 runs (18 atoms, 24 k-points): 1.8 min (bands at 16 k-points) and 21 min (with a search for the band edges over many further k-points) on 16 vCPUs (Intel Xeon).", "Together these used 9.2 vCPU-hours."]}}